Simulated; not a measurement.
{"formula": "LiInHfBr6", "space_group": "P-31c", "property": "relaxed structure and formation energy", "method": {"name": "r²SCAN+rVV10", "program": "dft"}, "notes": ["A learned potential took the relaxation's first steps, and DFT finished it. No distortion of lower symmetry was looked for, except any that an order of spins or orbitals brings, so the crystal may be unstable against one.", "The values with spin–orbit coupling rest on a further run, with no atom moved. All the others leave it out.", "The hull is built from a list of measured and predicted phases of these elements, in the same method. Most of those were relaxed by a learned potential and then loosely by DFT, which in a few left the potential's cell as it was.", "In our tests the cohesive energies of 22 transition metals missed by 0.4 eV per atom on average, and a compound carries its elements' errors in proportion.", "The formation energy is relative to bcc Li, fcc In, hcp Hf and solid Br₂.", "Our list of phases has no other structure of this formula, so none was compared.", "The gap of a halide in r²SCAN+rVV10 is typically 25 to 35% too narrow, by our tests."], "structure": {"cell": {"a": 6.917, "c": 13.691}, "sites": [["Li", "2c", "1/3", "2/3", 0.25], ["In", "2b", 0, 0, 0], ["Hf", "2d", "2/3", "1/3", 0.25], ["Br", "12i", 0.0105, 0.3779, 0.6387]], "relaxed_in": "r²SCAN+rVV10", "before_relaxation": {"source": "a calculated one from the Alexandria database", "space_group": "P-31c", "cell": {"a": 7.036, "c": 14.304}, "sites": [["Li", "2c", "1/3", "2/3", 0.25], ["In", "2b", 0, 0, 0], ["Hf", "2d", "2/3", "1/3", 0.25], ["Br", "12i", 0.0146, 0.3783, 0.6435]]}}, "values": {"formation_energy_eV_per_atom": -1.417, "energy_above_hull_meV_per_atom": 41, "cohesive_energy_eV_per_atom": 3.62, "band_gap_eV": 2.07, "gap_is_direct": false, "least_direct_gap_eV": 2.31, "density_g_per_cm3": 4.56, "volume_Å3_per_atom": 31.52, "magnetic_order": "none", "formation_energy_with_spin_orbit_eV_per_atom": -1.412, "band_gap_with_spin_orbit_eV": 2.02, "least_direct_gap_with_spin_orbit_eV": 2.24, "dimensions_of_bonding": 3, "is_polar": false, "nearest_neighbours_Å": {"Hf–Br": 2.61, "Li–Br": 2.71, "In–Br": 3.2}, "neighbours": {"Li": "6 Br at 2.71 Å [LiBr₆ octahedron, angles 81 to 97°]", "In": "6 Br at 3.20 Å [InBr₆ octahedron]", "Hf": "6 Br at 2.61 Å [HfBr₆ octahedron, angles 85 to 97°]", "Br": "1 Hf at 2.61 Å, 1 Li at 2.71 Å and 1 In at 3.20 Å"}, "shortest_distances_of_other_pairs_Å": {"Li–Hf": 3.99}, "lowest_mixture_of_other_formulas": [{"formula": "In2HfBr6", "space_group": "P2_1/c", "share_of_atoms": 0.5, "formation_energy_eV_per_atom": -1.242, "structure_is_from": "OQMD"}, {"formula": "Li2HfBr6", "space_group": "P-31c", "share_of_atoms": 0.5, "formation_energy_eV_per_atom": -1.674, "structure_is_by_analogy": true}], "energy_above_that_mixture_meV_per_atom": 41}, "notes_on_the_results": {"notes": ["Through its 6 Br, Li shares edges with 3 Hf, and corners with 6 In. Through its 6 Br, In shares corners with 6 Li and 6 Hf. Through its 6 Br, Hf shares edges with 3 Li, and corners with 6 In.", "No moments survive from a start with parallel spins.", "The band gap is indirect, from Γ to M. The least direct gap lies at Γ."], "on_the_method": {"known_error": "On compounds with a large volume per atom in our tests, it missed measured formation enthalpies by 0.06 eV per atom and volumes by 1.7% on average. Its competing phases and elements may have used any of our builds. Put on one zero, their energies agreed within 0.13 meV per atom in nine of ten, but about one magnetic run in fifty ended in another state."}}, "run_times": {"relaxation_and_ground_state": ["The learned potential PET-MAD, first guess at the structure, which DFT may not use (18 atoms): 13 s on 4 vCPUs (AMD EPYC).", "r²SCAN+rVV10 single point (18 atoms, 32 k-points, spin-polarised): 12 s on 16 vCPUs (Intel Xeon).", "r²SCAN+rVV10 single point (18 atoms, 12 k-points): 14 s on 4 vCPUs (AMD EPYC).", "r²SCAN+rVV10 relaxation, 2 runs (18 atoms): 9 s (75 k-points, 2 steps) and 25 s (32 k-points, 7 steps) on 16 vCPUs (Intel Xeon).", "r²SCAN+rVV10 single point with band energies, 2 runs (18 atoms, 32 k-points): 8 s (bands at 9 k-points) and 11 s (bands at 29 k-points) on 16 vCPUs (Intel Xeon).", "r²SCAN+rVV10+SOC single point with band energies (18 atoms, 12 k-points, bands at 9 k-points): 16 s on 16 vCPUs (Intel Xeon).", "Together these used 23 vCPU-minutes."]}}